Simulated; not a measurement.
{"formula": "BaAg2CuV2O8", "space_group": "P-1", "property": "orbital make-up of the electronic states", "method": {"name": "r²SCAN, with Löwdin's projections of the states", "program": "our DFT code", "known_error": "In our tests on 61 crystals, our DFT code and VASP agreed within 0.05 eV on a centre and 1 point on a share nine times in ten, but another choice of orbitals often changes a share by 10 to 60% of itself, and typically moves a centre by 0.1 eV, or by 0.3 for an early metal's d and 0.7 for a metal's p."}, "notes": ["Our DFT code projects the states on free atoms' orbitals, made orthogonal by Löwdin's method, and our own script averages over energy, so counts and shares are approximate.", "A shell's centre is the mean energy of the middle 80% of its filled states, over all its element's atoms, and its marks are the means around their 10% and 90% points. Its count includes its share of the bonds, so a formally empty shell has one too.", "What a shell has below the lowest energy that is counted, as in the 2s bands of N, O and F, is left out, so its count can be short.", "Energies are from the valence-band top, and states are counted down to −12 eV, or −17 for Ba 5p. A shell may have gaps between its marks, so its centre is a mean and needn't be a level. Weight in a distant band can pull a mark far out, and the centre too.", "The shares of the highest filled and the lowest empty state are means over any states that are degenerate with them. Those within 0.3 eV can differ, since a flatter band nearby can outweigh that state.", "The rest of the states lies in shells that aren't named, such as most elements' outer s, or in no orbital, as between the atoms. Most metals' empty p shells aren't projected on, so their neighbours' counts and shares take in part of that weight.", "The empty d shell of Ba is projected on for the shares, and not for the counts.", "The d shell of Ba is wide enough to take in part of the neighbours' states, so its weight in the filled states can be too high.", "These states are calculated without spin–orbit coupling, which would split Ba 5p.", "The remaining notes are on the crystal's structure and ground state.", "r²SCAN binds monovalent Cu in oxides too weakly against divalent Cu and the metal, by about 0.1 eV for each Cu atom in our test against measurement. So it makes Cu₂O unstable against CuO and Cu, though the real one is stable.", "r²SCAN can choose the wrong magnetic order, or give one to a crystal that really has none."], "caution": "The crystal's structure or ground state is in some doubt; see the notes after the results.", "structure": {"cell": {"a": 5.396, "b": 5.629, "c": 14.25, "alpha": 95.94, "beta": 90.85, "gamma": 117.09}, "sites": [["Ag", "2i", 0.2887, 0.5939, 0.0906], ["Ag", "2i", 0.3328, 0.6789, 0.5906], ["Ba", "2i", 0.0527, 0.0715, 0.7521], ["Cu", "1a", 0, 0, 0], ["Cu", "1b", 0, 0, 0.5], ["V", "2i", 0.3344, 0.6741, 0.3723], ["V", "2i", 0.3713, 0.7428, 0.875], ["O", "2i", 0.0746, 0.7512, 0.4153], ["O", "2i", 0.1831, 0.4551, 0.9242], ["O", "2i", 0.2586, 0.3542, 0.3902], ["O", "2i", 0.2811, 0.992, 0.9171], ["O", "2i", 0.2692, 0.1498, 0.1071], ["O", "2i", 0.2848, 0.6697, 0.7583], ["O", "2i", 0.3344, 0.0931, 0.5786], ["O", "2i", 0.3484, 0.7085, 0.2558]], "relaxed_in": "r²SCAN", "starting_structure": "a calculated one from the Materials Project"}, "values": {"filled_shells": {"Ag 4d": {"electrons_per_atom": 9.9, "centre_eV": -1.76, "lower_mark_eV": -3.8, "upper_mark_eV": -0.6}, "Ba 5p": {"electrons_per_atom": 5.9, "centre_eV": -11.21, "lower_mark_eV": -11.3, "upper_mark_eV": -10.4}, "Cu 3d": {"electrons_per_atom": 9.2, "centre_eV": -2.32, "lower_mark_eV": -5.0, "upper_mark_eV": -0.8}, "V 3d": {"electrons_per_atom": 3.0, "centre_eV": -4.01, "lower_mark_eV": -5.3, "upper_mark_eV": -1.6}, "O 2p": {"electrons_per_atom": 4.9, "centre_eV": -3.23, "lower_mark_eV": -5.1, "upper_mark_eV": -1.0}}, "shares_within_0.3_eV_of_the_valence_band_top_percent": {"Ag 4d": 48, "O 2p": 40, "Cu 3d": 5, "V 3d": 4, "the rest": 3}, "shares_within_0.3_eV_of_the_conduction_band_bottom_percent": {"Cu 3d": 56, "O 2p": 23, "V 3d": 14, "Ag 4d": 1, "the rest": 7}, "shares_of_the_highest_filled_state_percent": {"Ag 4d": 43, "O 2p": 41, "Cu 3d": 8, "V 3d": 5, "the rest": 3}, "shares_of_the_lowest_empty_state_percent": {"Cu 3d": 57, "O 2p": 20, "V 3d": 15, "Ag 4d": 1, "the rest": 7}}, "ground_state": {"method": "r²SCAN", "program": "our DFT code", "energy_above_hull_meV_per_atom": 13, "magnetic_order": "antiferromagnetic"}, "notes_on_the_results": {"notes": ["The highest energy at which Ba 5p holds most of the states is −11.10 eV, and the next band begins 5.05 eV above that.", "The remaining notes are on the crystal's structure and ground state.", "Without a U, the gap in r²SCAN of a compound with moments on an open d shell can be several times too narrow."]}, "run_times": {"this_property": ["Our DFT code, r²SCAN single point with density of states, 2 runs (56 atoms, 45 k-points, 240-point k-mesh for the density of states, spin-polarised): 12 to 21 min each on 16 vCPUs.", "Of these, the runs added for the analysis of the shells (methods run: r²SCAN) used 5.5 vCPU-hours.", "Of these, the runs added for the analysis of the band edges (methods run: r²SCAN) used 3.3 vCPU-hours.", "A calculation may also rest on runs that weren't added for it."]}}